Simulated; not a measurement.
{"series": "recombinative desorption, as the reaction changes (crystal: Ge; face: (001)-2×1; cover of the other sites: H; site: neighbouring atoms of two dimers in one row; strain: strained by −1.5% in its plane)", "what_changes": "the reaction", "about": "These values are gathered from the members' own records, and the series may have further members that aren't given here. A pair of members is compared in the methods that have both. The methods disagree on it if two put it in opposite orders, each by more than any stated margin, and it's otherwise too close to tell if one is within that margin. Signs are counted likewise. A percentage is null where the mean size is within the margin. Agreement between methods doesn't show that they're right.", "quantities": [{"quantity": "the largest rise on the whole way from the reactants to the products, any desorption included, in eV", "methods_and_checks": ["Plane-wave PAW DFT on slabs in the DFT code, with no zero-point terms. A learned potential proposed the structures, r²SCAN+rVV10 converged them, and any other method is a single point on those. This sort of step missed our check against measurements. Against 6 measured barriers to the desorption of H₂ from Si, Ge and diamond, and of HCl and HBr from Ge, with zero-point terms added and the lowest of our mechanisms for each, r²SCAN+rVV10 was off by 0.33 eV on average (15% of their mean size), and too high in 4. On the same structures the error was 0.34 eV (15%) in HSE06-D3(BJ), 0.43 eV (19%) in rev-vdW-DF2, 0.49 eV (21%) in RPBE. Of 8 differences over 0.3 eV between those cases, r²SCAN+rVV10 had the right sign in 8, and was off by 0.63 eV (39%) on average. Most of the references rest on desorption peaks with an assumed prefactor, and are uncertain by about 15%. The largest misses, on diamond, are each for one mechanism. RPBE has no dispersion term, so can put a state that dispersion binds, as it does a large adsorbed molecule, far too high. The methods' agreement is therefore also counted without it. A value “on a cluster” is a hybrid's on the slab, corrected to the named method on a cluster that is cut from it, and so isn't independent of that hybrid's."], "members": [{"member": "Cl* + H* → HCl(g), at neighbouring atoms of two dimers in one row (Ge–Cl and Ge–H)", "note": "No saddle was found.", "r²SCAN+rVV10": 2.36, "HSE06-D3(BJ)": 2.36, "rev-vdW-DF2": 1.91, "RPBE": 1.91, "ωB97M-V on a cluster": 2.45}, {"member": "H* + H* → H₂(g), at neighbouring atoms of two dimers in one row (Ge–H and Ge–H)", "r²SCAN+rVV10": 1.65, "HSE06-D3(BJ)": 1.7, "rev-vdW-DF2": 1.31, "RPBE": 1.32, "ωB97M-V on a cluster": 1.79}], "agreement": {"margin": 0.03, "all methods but RPBE and ωB97M-V on a cluster": {"on_each_member's_sign": {"agree": 2, "disagree": 0}, "on_each_pair's_order": {"agree": 1, "disagree": 0}}, "all methods": {"on_each_member's_sign": {"agree": 2, "disagree": 0}, "on_each_pair's_order": {"agree": 1, "disagree": 0}}, "HSE06-D3(BJ) against r²SCAN+rVV10": {"on_each_member's_sign": {"agree": 2, "disagree": 0}, "on_each_pair's_order": {"agree": 1, "disagree": 0}, "mean_difference": 0.025, "mean_absolute_difference_as_percent_of_the_mean_size": 1.2, "mean_absolute_difference_in_changes_between_members_as_percent_of_their_mean_size": 7.0}, "rev-vdW-DF2 against r²SCAN+rVV10": {"on_each_member's_sign": {"agree": 2, "disagree": 0}, "on_each_pair's_order": {"agree": 1, "disagree": 0}, "mean_difference": -0.395, "mean_absolute_difference_as_percent_of_the_mean_size": 19.7, "mean_absolute_difference_in_changes_between_members_as_percent_of_their_mean_size": 15.5}, "RPBE against r²SCAN+rVV10": {"on_each_member's_sign": {"agree": 2, "disagree": 0}, "on_each_pair's_order": {"agree": 1, "disagree": 0}, "mean_difference": -0.39, "mean_absolute_difference_as_percent_of_the_mean_size": 19.5, "mean_absolute_difference_in_changes_between_members_as_percent_of_their_mean_size": 16.9}, "ωB97M-V on a cluster against r²SCAN+rVV10": {"on_each_member's_sign": {"agree": 2, "disagree": 0}, "on_each_pair's_order": {"agree": 1, "disagree": 0}, "mean_difference": 0.115, "mean_absolute_difference_as_percent_of_the_mean_size": 5.7, "mean_absolute_difference_in_changes_between_members_as_percent_of_their_mean_size": 7.0}}}, {"quantity": "the reaction energy, in eV", "methods_and_checks": ["Plane-wave PAW DFT on slabs in the DFT code, with no zero-point terms. A learned potential proposed the structures, r²SCAN+rVV10 converged them, and any other method is a single point on those. This sort of step missed our check against measurements. Against 6 measured barriers to the desorption of H₂ from Si, Ge and diamond, and of HCl and HBr from Ge, with zero-point terms added and the lowest of our mechanisms for each, r²SCAN+rVV10 was off by 0.33 eV on average (15% of their mean size), and too high in 4. On the same structures the error was 0.34 eV (15%) in HSE06-D3(BJ), 0.43 eV (19%) in rev-vdW-DF2, 0.49 eV (21%) in RPBE. Of 8 differences over 0.3 eV between those cases, r²SCAN+rVV10 had the right sign in 8, and was off by 0.63 eV (39%) on average. Most of the references rest on desorption peaks with an assumed prefactor, and are uncertain by about 15%. The largest misses, on diamond, are each for one mechanism. RPBE has no dispersion term, so can put a state that dispersion binds, as it does a large adsorbed molecule, far too high. The methods' agreement is therefore also counted without it. A value “on a cluster” is a hybrid's on the slab, corrected to the named method on a cluster that is cut from it, and so isn't independent of that hybrid's."], "members": [{"member": "Cl* + H* → HCl(g), at neighbouring atoms of two dimers in one row (Ge–Cl and Ge–H)", "r²SCAN+rVV10": 2.36, "HSE06-D3(BJ)": 2.36, "rev-vdW-DF2": 1.91, "RPBE": 1.64, "ωB97M-V on a cluster": 2.45}, {"member": "H* + H* → H₂(g), at neighbouring atoms of two dimers in one row (Ge–H and Ge–H)", "r²SCAN+rVV10": 1.65, "HSE06-D3(BJ)": 1.67, "rev-vdW-DF2": 1.17, "RPBE": 1.08, "ωB97M-V on a cluster": 1.79}], "agreement": {"margin": 0.03, "all methods but RPBE and ωB97M-V on a cluster": {"on_each_member's_sign": {"agree": 2, "disagree": 0}, "on_each_pair's_order": {"agree": 1, "disagree": 0}}, "all methods": {"on_each_member's_sign": {"agree": 2, "disagree": 0}, "on_each_pair's_order": {"agree": 1, "disagree": 0}}, "HSE06-D3(BJ) against r²SCAN+rVV10": {"on_each_member's_sign": {"agree": 2, "disagree": 0}, "on_each_pair's_order": {"agree": 1, "disagree": 0}, "mean_difference": 0.01, "mean_absolute_difference_as_percent_of_the_mean_size": 0.5, "mean_absolute_difference_in_changes_between_members_as_percent_of_their_mean_size": 2.8}, "rev-vdW-DF2 against r²SCAN+rVV10": {"on_each_member's_sign": {"agree": 2, "disagree": 0}, "on_each_pair's_order": {"agree": 1, "disagree": 0}, "mean_difference": -0.465, "mean_absolute_difference_as_percent_of_the_mean_size": 23.2, "mean_absolute_difference_in_changes_between_members_as_percent_of_their_mean_size": 4.2}, "RPBE against r²SCAN+rVV10": {"on_each_member's_sign": {"agree": 2, "disagree": 0}, "on_each_pair's_order": {"agree": 1, "disagree": 0}, "mean_difference": -0.645, "mean_absolute_difference_as_percent_of_the_mean_size": 32.2, "mean_absolute_difference_in_changes_between_members_as_percent_of_their_mean_size": 21.1}, "ωB97M-V on a cluster against r²SCAN+rVV10": {"on_each_member's_sign": {"agree": 2, "disagree": 0}, "on_each_pair's_order": {"agree": 1, "disagree": 0}, "mean_difference": 0.115, "mean_absolute_difference_as_percent_of_the_mean_size": 5.7, "mean_absolute_difference_in_changes_between_members_as_percent_of_their_mean_size": 7.0}}}]}